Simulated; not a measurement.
{"formula": "Co2MnGa", "space_group": "Fm-3m", "property": "dilute substitutional solute", "of": {"solute": "Bi"}, "method": {"name": "r²SCAN supercell, relaxed in a fixed cell and corrected for its strain", "program": "dft", "known_error": "In pure non-magnetic metals, plain r²SCAN missed 22 measured heats of solution by 0.13 eV on average and up to 0.5, 32 changes of volume by 0.6 Å³ and up to 3.8, with transition metals' the worst, and 18 bindings with a vacancy by 0.07 eV and up to 0.2, and all three heats at saturation were 0.3 to 0.7 eV too high; no compound was checked; no magnet was checked in this functional."}, "notes": ["One atom of Bi took the place of one of Ga or Mn or Co in a ferromagnetic supercell of 64 atoms that repeats every 9.8 Å, and the atoms were relaxed in the fixed cell. Each of three unlike sites was calculated.", "The remaining notes are on the crystal's structure and ground state.", "r²SCAN puts the magnetic metals Cr, Fe and Co too low in energy beside many of their compounds, so one that has been made can seem unstable, most of all where that element is among its competing phases.", "r²SCAN can give a metal moments that are too large, or that the real one lacks, and can choose the wrong order."], "values": {"replaces": "Ga", "heat_of_solution_from_its_element_eV": 1.61, "chemical_potential_of_the_replaced_atom_for_that_heat_from_its_element_eV": -0.43, "heat_of_solution_at_saturation_eV": 1.61, "change_of_volume_Å3_per_solute_atom": 11.7}, "structure": {"cell": {"a": 5.677}, "sites": [["Co", "8c", 0.25, 0.25, 0.25], ["Mn", "4a", 0, 0, 0], ["Ga", "4b", 0.5, 0.5, 0.5]], "relaxed_in": "r²SCAN", "starting_structure": "a calculated one from the Materials Project"}, "ground_state": {"method": "r²SCAN", "program": "dft", "energy_above_hull_meV_per_atom": 1, "magnetic_order": "ferromagnetic"}, "notes_on_the_results": {"notes": ["Its heat of solution on Ga is 1.61 eV, counted from rhombohedral Bi (space group R-3m). That is for the growth of the host that favours the solute most, with a chemical potential, counted from the element at 0 K, of −0.43 eV for Ga, in equilibrium with solid Mn₂CoGa from our own calculations and solid Mn₂Co from our own calculations. The heat would be 2.69 eV on Mn and 2.77 eV on Co, in the growth that favours each. So those differences needn't be site preferences. The Bi prefers the site of Ga to that of Mn by 1.12 eV where the host is grown poorest in Ga, and the site of Ga to that of Mn by 0.94 eV where it is poorest in Mn or Co. None of the compounds of Bi that were calculated would form first in that growth, so the heat at saturation is the same. The higher the heat at saturation, the less dissolves.", "With the Bi on Ga, relaxing moves the nearest atoms: 8 Co by 0.08 Å outwards; 6 Mn by 0.06 Å outwards. The Bi stays on the site, and as nearest neighbours has 8 Co at 2.54 Å and 6 Mn at 2.89 Å. By the cell's stress and the host's bulk modulus, each atom of Bi would swell the crystal by 11.7 Å³, or 103% of a mean atom's volume. For the fixed cell's strain, 0.07 eV has been taken off its energy there. For a large misfit, larger cells changed the heats by up to 0.2 eV in our three tests, and may change them by more. The Bi has next to no moment. It changes the crystal's net moment by +0.67 μB.", "On Mn the Bi would change the volume by +14.6 Å³, and has 8 Co at 2.51 Å and 6 Ga at 2.95 Å. On Co it would change the volume by +23.8 Å³, and has 4 Mn at 2.60 Å, 4 Ga at 2.71 Å and 6 Co at 2.82 Å.", "No site between the atoms was calculated. Each cell was relaxed again after the Bi had been pushed 0.3 Å off its place, so that no symmetry could hold it. That gained no more than 0.02 eV. A lower form may still have been missed. Zero-point motion and the entropy of vibrations are left out."]}, "run_times": {"this_property": ["Choice of a supercell: 3 s on 16 vCPUs (AMD EPYC).", "r²SCAN single point (4 atoms, 3,456 k-points, spin-polarised): 11 s on 4 vCPUs (AMD EPYC).", "r²SCAN single point, 2 runs (4 atoms, 3,456 k-points, spin-polarised): 10 to 11 s each on 4 vCPUs (AMD EPYC).", "r²SCAN single point, 3 runs (64 atoms, 6×6×6 k-mesh, spin-polarised): 75 s to 2.1 min each on 16 vCPUs (AMD EPYC), summing to 5.0 min.", "r²SCAN relaxation in a fixed cell, 9 runs (64 atoms, 3×3×3 k-mesh, spin-polarised): from 29 s (4 steps) to 4.9 min (5 steps) on 16 vCPUs (AMD EPYC), summing to 18 min.", "Together these used 6.1 vCPU-hours.", "Its runs, timed or not, include those on the perfect crystal, but not any shared ones behind its elements' energies and its competing phases."]}}